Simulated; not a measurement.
{"formula": "Y2ZnAl", "space_group": "Fm-3m", "property": "relaxed structure and formation energy", "method": {"name": "r²SCAN", "program": "dft", "known_error": "On alloys and other crystals with few anions or none in our tests, it missed measured formation enthalpies by 0.05 eV per atom and volumes by 1.5% on average. Its competing phases and elements may have used one too. Put on one zero, their energies agreed within 0.13 meV per atom in nine of ten, but about one magnetic run in fifty ended in another state."}, "notes": ["A learned potential took the relaxation's first steps, and DFT finished it. No distortion of lower symmetry was looked for, except any that an order of spins or orbitals brings, so the crystal may be unstable against one.", "The hull is built from a list of measured and predicted phases of these elements, in the same method. Most of those were relaxed by a learned potential and then loosely by DFT, which in a few left the potential's cell as it was.", "In our tests the cohesive energies of 22 transition metals missed by 0.4 eV per atom on average, and a compound carries its elements' errors in proportion.", "The states at the Fermi level are averaged over about 0.1 eV.", "The formation energy is relative to hcp Y (ferromagnetic in r²SCAN, unlike the real metal; the moments lower it by about 40 meV per atom), hcp Zn and fcc Al.", "Our list of phases has no other structure of this formula, so none was compared.", "The relaxed crystal is itself among the listed phases, one from the Materials Project."], "values": {"formation_energy_eV_per_atom": -0.427, "energy_above_hull_meV_per_atom": 5, "cohesive_energy_eV_per_atom": 3.75, "band_gap_eV": 0.0, "states_at_fermi_level_per_eV_per_atom": 0.56, "unenhanced_sommerfeld_coefficient_mJ_per_K2_per_mol_of_atoms": 1.31, "density_g_per_cm3": 4.85, "volume_Å3_per_atom": 23.15, "magnetic_order": "none", "dimensions_of_bonding": 3, "is_polar": false, "nearest_neighbours_Å": {"Y–Al": 3.11, "Y–Zn": 3.11}, "neighbours": {"Y": "4 Al at 3.11 Å, 4 Zn at 3.11 Å and 6 Y at 3.59 Å", "Zn": "8 Y at 3.11 Å [cube]", "Al": "8 Y at 3.11 Å [cube]"}, "shortest_distances_of_other_pairs_Å": {"Zn–Al": 3.59}, "lowest_mixture_of_other_formulas": [{"formula": "YAl", "space_group": "Pbcm", "share_of_atoms": 0.5, "formation_energy_eV_per_atom": -0.479, "structure_is_by_analogy": true}, {"formula": "YZn", "space_group": "Pm-3m", "share_of_atoms": 0.5, "formation_energy_eV_per_atom": -0.386}], "energy_above_that_mixture_meV_per_atom": 5}, "structure": {"cell": {"a": 7.181}, "sites": [["Y", "8c", 0.25, 0.25, 0.25], ["Zn", "4a", 0, 0, 0], ["Al", "4b", 0.5, 0.5, 0.5]], "relaxed_in": "r²SCAN", "before_relaxation": {"source": "a calculated one from the Open Quantum Materials Database", "space_group": "Fm-3m", "cell": {"a": 7.19}, "sites": [["Y", "8c", 0.25, 0.25, 0.25], ["Zn", "4a", 0, 0, 0], ["Al", "4b", 0.5, 0.5, 0.5]]}}, "notes_on_the_results": {"notes": ["No lower state came from starting with parallel or opposed spins."]}, "run_times": {"relaxation_and_ground_state": ["The learned potential PET-MAD, first guess at the structure, which DFT may not use (4 atoms): 13 s on 4 vCPUs (AMD EPYC).", "r²SCAN single point, 12 runs: from 4 s (4 atoms, 432 k-points, light settings) to 14 s (8 atoms, 256 k-points, spin-polarised, light settings) on 4 vCPUs (AMD EPYC), summing to 93 s.", "r²SCAN relaxation, 2 runs (4 atoms, 4 steps): 8 s (432 k-points) and 9 s (13×13×13 k-mesh) on 4 vCPUs (AMD EPYC).", "r²SCAN single point with band energies (4 atoms, 8×8×8 k-mesh, bands at 96 k-points): 8 s on 4 vCPUs (AMD EPYC).", "Together these used 8.7 vCPU-minutes."]}}